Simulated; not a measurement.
{"formula": "BiScO3", "space_group": "C2/c", "property": "relaxed structure and formation energy", "method": {"name": "r²SCAN", "program": "dft", "known_error": "On oxides and halides in our tests, it missed measured formation enthalpies by 0.07 eV per atom and volumes by 1% on average. Its competing phases and elements may have used one too. Put on one zero, their energies agreed within 0.13 meV per atom in nine of ten, but about one magnetic run in fifty ended in another state."}, "notes": ["A learned potential took the relaxation's first steps, and DFT finished it. No distortion of lower symmetry was looked for, except any that an order of spins or orbitals brings, so the crystal may be unstable against one.", "The values with spin–orbit coupling rest on a further run, with no atom moved. All the others leave it out. In our tests on four compounds of Pb, formation energies lay 0.12 eV per atom below measured enthalpies on average without the coupling, and 0.03 below with it.", "The hull is built from a list of measured and predicted phases of these elements, in the same method. Most of those were relaxed by a learned potential and then loosely by DFT, which in a few left the potential's cell as it was.", "In our tests the cohesive energies of 22 transition metals missed by 0.4 eV per atom on average, and a compound carries its elements' errors in proportion.", "Without spin–orbit coupling, which lowers free atoms of Tl, Pb, Bi and Po, the cohesive energy is too high.", "A label such as Sc1 counts that element's sites, in the structure's order.", "The formation energy is relative to rhombohedral Bi, hcp Sc (ferromagnetic in r²SCAN, unlike the real metal; the moments lower that metal by about 40 meV per Sc atom) and O₂ molecules.", "With spin–orbit coupling a gap in r²SCAN is usually too narrow, so it needn't be nearer the real one than the gap without."], "values": {"formation_energy_eV_per_atom": -2.545, "energy_above_hull_meV_per_atom": 25, "cohesive_energy_eV_per_atom": 5.51, "band_gap_eV": 3.23, "gap_is_direct": false, "least_direct_gap_eV": 3.38, "density_g_per_cm3": 7.28, "volume_Å3_per_atom": 13.77, "magnetic_order": "none", "formation_energy_with_spin_orbit_eV_per_atom": -2.459, "band_gap_with_spin_orbit_eV": 2.95, "least_direct_gap_with_spin_orbit_eV": 3.09, "dimensions_of_bonding": 3, "is_polar": false, "nearest_neighbours_Å": {"Sc–O": 2.08, "Bi–O": 2.17}, "neighbours": {"Bi": "5 O (3 at 2.17 to 2.22, 1 at 2.52 and 1 at 2.90 Å) [2 more O at 3.04 to 3.08 Å]", "Sc1": "6 O (2 at 2.09, 2 at 2.12 and 2 at 2.15 Å) [ScO₆ octahedron, angles 80 to 100°]", "Sc2": "6 O (2 at 2.08, 2 at 2.12 and 2 at 2.17 Å) [ScO₆ octahedron, angles 78 to 105°]", "O1": "2 Sc at 2.12 Å and 2 Bi at 2.22 and 2.52 Å", "O2": "2 Sc at 2.09 and 2.17 Å and 2 Bi at 2.17 and 2.90 Å", "O3": "2 Sc at 2.08 and 2.15 Å and 1 Bi at 2.20 Å"}, "shortest_distances_of_other_pairs_Å": {"Bi–Sc": 3.23, "Bi–Bi": 3.79}, "lowest_mixture_of_other_formulas": [{"formula": "Bi2O3", "space_group": "P2_1/c", "share_of_atoms": 0.5, "formation_energy_eV_per_atom": -1.284, "structure_is_from": "the Materials Project"}, {"formula": "Sc2O3", "space_group": "Ia-3", "share_of_atoms": 0.5, "formation_energy_eV_per_atom": -3.857, "structure_is_from": "the Materials Project"}], "energy_above_that_mixture_meV_per_atom": 25}, "measured": ["Measured on ScBiO3 (C2): volume 13.73 Å³/atom (diffraction)."], "structure": {"cell": {"a": 9.889, "b": 5.834, "c": 10.063, "beta": 108.47}, "sites": [["Bi", "8f", 0.1354, 0.1826, 0.6337], ["Sc", "4c", 0.25, 0.25, 0], ["Sc", "4e", 0, 0.2479, 0.25], ["O", "8f", 0.0809, 0.182, 0.082], ["O", "8f", 0.1474, 0.0317, 0.8344], ["O", "8f", 0.1602, 0.4642, 0.3673]], "relaxed_in": "r²SCAN", "before_relaxation": {"source": "a calculated one from the Materials Project", "space_group": "Cc", "cell": {"a": 9.981, "b": 5.894, "c": 10.15, "beta": 108.92}, "sites": [["Bi", "4a", 0, 0.1806, 0], ["Bi", "4a", 0.2305, 0.3162, 0.7339], ["Sc", "4a", 0.1193, 0.2453, 0.3658], ["Sc", "4a", 0.368, 0.2515, 0.1161], ["O", "4a", 0.0226, 0.019, 0.2023], ["O", "4a", 0.0257, 0.4754, 0.7286], ["O", "4a", 0.2075, 0.0405, 0.9966], ["O", "4a", 0.2267, 0.4614, 0.5316], ["O", "4a", 0.2896, 0.3142, 0.2849], ["O", "4a", 0.4483, 0.3139, 0.9456]]}}, "notes_on_the_results": {"notes": ["The crystal's relaxation began in space group Cc with 20 atoms in the primitive cell, and ended within 0.03 Å of the higher symmetry of space group C2/c.", "Through its 5 O, Bi shares edges with 1 Bi and 3 Sc, and corners with 2 Bi (Bi–O–Bi 102°) and 4 Sc. Through its 6 O, Sc1 shares edges with 2 Bi, and corners with 6 Bi and 6 Sc (Sc–O–Sc 145 to 157°). Through its 6 O, Sc2 shares edges with 4 Bi, and corners with 2 Bi and 6 Sc (Sc–O–Sc 145 to 157°).", "Another structure of this formula, one from the Materials Project in space group R3c, lies 2 meV per atom above the crystal, which counts as a tie, and has nearly the same volume.", "The relaxed crystal is itself among the listed phases, one from the Materials Project, and the Materials Project or the COD lists a sample in that entry's space group, which needn't be the relaxed crystal's.", "No moments survive from a start with parallel spins.", "The band gap is indirect, from the zone-boundary point k = (0.5, 0.5, −0.5) to the zone-boundary point k = (1, 0, 0). The least direct gap lies at the zone-boundary point k = (1, 0, 0). Here k is in the reciprocal axes of the conventional cell.", "Without spin–orbit coupling, a wide gap in r²SCAN of an oxide of Bi is typically within about 10% of the measured edge of absorption."]}, "run_times": {"relaxation_and_ground_state": ["r²SCAN single point, 2 runs (20 atoms): 13 s (24 k-points) and 40 s (32 k-points, spin-polarised) on 4 vCPUs (AMD EPYC).", "r²SCAN relaxation, 2 runs (20 atoms): 11 s (32 k-points, 8 steps) and 12 s (192 k-points, 2 steps) on 16 vCPUs (AMD EPYC).", "r²SCAN single point with band energies, 2 runs (20 atoms, 32 k-points): 14 s (bands at 46 k-points) and 18 s (bands at 86 k-points) on 16 vCPUs (AMD EPYC).", "r²SCAN single point with band energies (20 atoms, 32 k-points, bands at 30 k-points): 28 s on 4 vCPUs (AMD EPYC).", "r²SCAN+SOC single point with band energies, 2 runs (20 atoms, 24 k-points): 14 s (bands at 11 k-points) and 21 s (with a search for the band edges over many further k-points) on 16 vCPUs (AMD EPYC).", "Together these used 29 vCPU-minutes."]}}